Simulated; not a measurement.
{"title": "Diffusion of Rh through TaSi₂, by Ta vacancies", "series": ["Guests in TaSi₂, on the Ta site", "Rh in silicides, on a metal's site"], "method": "Plane-wave PAW DFT in our DFT code, in a neutral periodic cell of the ideal crystal, of fixed size, at 0 K, with no zero-point energy or spin–orbit coupling. The learned potential PET-OMat-S 1.0 proposed starting structures, and gives none of the values. r²SCAN relaxed them with quicker settings: a 2×2×2 k-mesh, a smearing of 0.2 eV, coarser grids, larger cores for a host's late metals, and plane waves that fade out around 390 eV. r²SCAN's energies are single points at those structures, on a 5×5×5 mesh (interpolated from a coarser one) with that cutoff at 450 eV and a search for lower electronic and magnetic states, and are extrapolated from a smearing of 0.1 eV to none. PBEsol, RPBE and optB86b-vdW gave single points on the coarse mesh, with spin only where r²SCAN has moments and with those structures stretched to each one's own lattice, and take r²SCAN's correction for the mesh. Tantalum has 13 valence electrons.", "search": "The potential found 18 forms and tried 109 paths between them. r²SCAN then made 23 relaxations, screened the saddles that could matter by single points, and made 15 climbing-image elastic bands, from bent starts. No saddle's vibrations were calculated. The search allows one vacancy, within 5.9 Å of the guest, and at most one host atom on a wrong site, so it leaves out clusters of vacancies. This is diffusion through the perfect lattice, while in a real film grain boundaries are often much faster.", "definitions": "The migration barrier is the highest saddle of the lowest path found on which the guest can travel without end, over the defect's lowest form. The pair has to travel as a whole, so the vacancy must also get round the guest, or leave it and come back. A binding energy is positive where the two attract. The activation energies are the highest saddle over the lone guest on its site, with and without the cost of making the vacancy, and hold at low temperature while few guests are paired. But where a vacancy costs less than the binding energy, most guests on these sites are paired in equilibrium, so the one with equilibrium vacancies counts from the pair, and equals the migration barrier. Clusters aren't allowed for. A guest that prefers another sort of site has to pay that difference too. A removed host atom goes to a reservoir at either of two limits. Each is where the host meets that pure element (body-centred cubic Ta; diamond-cubic Si) or, if that comes first, where the other element's vacancies cost nothing. Each method has its own limits, which are named as in r²SCAN. These are outer bounds, which ignore antisites, the host's other compounds and any that the guest would form. A relaxation volume is by how much the defect would swell the crystal at a fixed shape (which the bulk modulus also assumes), and directions are on the conventional cell's three axes.", "known_errors": "Against measurements, the main method's activation energies with equilibrium vacancies, taken at a pure element's chemical potential or midway between the two and not at these records' narrower limits, were 51% off on average (2.25 eV, and at worst 101% too high, for Mo in MoSi₂) for 10 cases in TiC, ZrC, NbC, NiAl, MoSi₂, TiSi₂, CoSi₂ and TiN, and 9 were too high. That misses our mark for the values. The other functionals erred alike. The cell's size and the search's limits explain a part. The rest, which wasn't tested, is probably that real samples are off stoichiometry, and diffuse by clusters of defects or along boundaries. So diffusion in a real film may be many decades faster. The barrier wasn't checked apart from the other terms. In tests, a final mesh 1.6 times as dense moved 9 barriers by 0.01 eV on average (0.4% of their size, and 0.03 eV at most), and 21 vacancies' formation energies by 0.03 eV on average (1.4% of their size, and 0.13 eV at most). Cells of twice the size moved 14 barriers by 0.09 eV on average (3.0% of their size, and 0.39 eV at most), and 12 vacancies' formation energies by 0.07 eV on average (2.3% of their size, and 0.29 eV at most). VASP in our DFT code's place moved 7 barriers by 0.01 eV on average (0.3% of their size, and 0.02 eV at most), and 4 vacancies' formation energies by 0.01 eV on average (0.3% of their size, and 0.02 eV at most). The search can miss a lower path or form. Of 53 routes that a test searched again, twice as hard and with other potentials, 4 ended with a saddle or a resting form over 0.1 eV lower, and 2 with one that much higher, by up to 23% of the barrier. Binding energies are less sure in proportion. The denser mesh moved 7 of them by 0.03 eV on average (9% of their size, and 0.06 eV at most), and the larger cells moved 10 by 0.04 eV (10%, and 0.14 eV at most).", "doubts": ["Some of these results are doubtful; see the notes after them."], "host": {"name": "TaSi₂", "structure": "CrSi₂ type", "space_group": "P6_222 (180)", "r²SCAN lattice constants, Å": [4.777, 4.777, 6.556], "r²SCAN bulk modulus, GPa": 196, "supercell": "162 sites, at least 13.11 Å from their images", "formation energy, eV per atom": {"r²SCAN": -0.46, "PBEsol": -0.58, "RPBE": -0.44, "optB86b-vdW": -0.45}, "r²SCAN mean Bader charges, e": {"Ta": 0.94, "Si": -0.47}, "r²SCAN chemical potentials, in eV from the pure elements'": {"Ta-rich": {"Ta": 0.0, "Si": -0.69}, "Si-rich": {"Ta": -1.38, "Si": 0.0}}}, "values": {"migration barrier, eV": {"r²SCAN": 5.6, "PBEsol": 5.51, "RPBE": 5.2, "optB86b-vdW": 5.28}, "vacancy's formation energy, eV": {"against pure Ta": {"r²SCAN": 3.39, "PBEsol": 3.29, "RPBE": 2.99, "optB86b-vdW": 3.09}, "Ta-rich": {"r²SCAN": 3.39, "PBEsol": 3.29, "RPBE": 2.99, "optB86b-vdW": 3.09}, "Si-rich": {"r²SCAN": 2.02, "PBEsol": 1.54, "RPBE": 1.66, "optB86b-vdW": 1.73}}, "activation energy with equilibrium vacancies, eV": {"Ta-rich": {"r²SCAN": 8.69, "PBEsol": 8.56, "RPBE": 7.97, "optB86b-vdW": 8.13}, "Si-rich": {"r²SCAN": 7.31, "PBEsol": 6.81, "RPBE": 6.63, "optB86b-vdW": 6.77}}, "binding energy of the lowest pair, eV": {"r²SCAN": 0.3, "PBEsol": 0.25, "RPBE": 0.23, "optB86b-vdW": 0.24}, "activation energy at a fixed concentration of vacancies, eV": {"r²SCAN": 5.3, "PBEsol": 5.27, "RPBE": 4.98, "optB86b-vdW": 5.04}, "r²SCAN binding energy of a pair 4.68 Å apart, partly with the quicker settings, eV": 0.01, "the path's highest hop that moves the guest": {"in which": "the guest moves 2.24 Å and an atom of Si moves 2.2 Å", "its top over the lowest pair, eV": {"r²SCAN": 3.77, "PBEsol": 3.65, "RPBE": 3.36, "optB86b-vdW": 3.44}}, "directions": "That barrier is for travel in all three dimensions.", "agreement": "r²SCAN, PBEsol, RPBE and optB86b-vdW put the migration barrier from 5.20 to 5.60 eV, a spread of 7% of r²SCAN's value."}, "rates": {"about": "Each is log₁₀ of a rate in s⁻¹, as ν exp(−E/kT) with that functional's energy. ν is 3.8 THz, the frequency in a sine-shaped well of the limiting hop's r²SCAN height, length and mass. That leaves out the entropy and the number of equivalent hops, which can add two or more decades, and an error of 0.1 eV is 0.75 decades at 400 °C.", "one pair's passages over the highest saddle": {"100 °C": {"r²SCAN": -63.0, "PBEsol": -61.9, "RPBE": -57.7, "optB86b-vdW": -58.8}, "400 °C": {"r²SCAN": -29.3, "PBEsol": -28.7, "RPBE": -26.4, "optB86b-vdW": -27.0}, "800 °C": {"r²SCAN": -13.7, "PBEsol": -13.3, "RPBE": -11.9, "optB86b-vdW": -12.2}}}, "the lowest form, in r²SCAN": {"form": "The guest is on a site of Ta, 0.12 Å from its centre. Empty site: Ta (3.1 Å from the guest).", "guest's nearest atoms' distances, Å": {"Si": [2.53, 2.55, 2.59, 2.63, 2.66, 2.67, 2.67, 2.78, 2.79, 3.02], "Ta": [3.2, 3.27]}, "guest's Bader charge, e": -0.73, "guest's Bader volume, Å³": 17.3, "guest's moment, μB": 0.0, "relaxation volume, Å³": -8.6, "atoms around the guest (x y z from it, Å)": "Si 1.22 0.53 2.16; Si -1.24 -0.67 2.13; Si -1.24 0.52 -2.21; Si 1.19 -0.75 -2.22; Si -0.09 2.66 0.02; Si -2.31 1.33 0.07; Si 2.37 1.23 -0.05; Si 2.38 -1.44 -0.02; Si -2.39 -1.43 -0.06; Si -0.01 -3.02 -0.04; Ta 1.19 1.97 -2.22; Ta 1.18 -2.17 2.15; Ta -1.20 -2.18 -2.22"}, "the highest saddle, in r²SCAN": {"on a hop in which": "an atom of Ta moves 3.26 Å", "that atom's nearest atoms' distances, Å": {"Si": [2.38, 2.39, 2.52, 2.62, 2.68, 2.71]}, "guest's nearest atoms' distances, Å": {"Si": [2.51, 2.53, 2.53, 2.53, 2.53, 2.65, 2.66, 2.81, 2.96, 3.14], "Ta": [3.04]}, "guest's Bader charge, e": -0.76, "guest's Bader volume, Å³": 17.0, "guest's moment, μB": 0.0, "relaxation volume, Å³": 1.0, "atoms around the guest (x y z from it, Å)": "Si -2.27 0.99 -0.36; Si 1.06 -0.45 -2.25; Si 1.07 0.80 2.15; Si 2.25 -1.16 -0.03; Si -1.41 -0.34 2.08; Si 2.17 1.53 -0.05; Si -0.17 -2.66 -0.05; Si -1.22 0.79 -2.41; Si -2.64 -1.32 -0.09; Ta 1.03 -1.87 2.16; Si -0.31 3.13 -0.03; Ta -1.37 -1.89 -2.28; Ta 1.00 2.28 -2.24"}, "path": {"about": "Energies here are r²SCAN's with the quicker settings, over form A, which is the lowest with the final ones. These hops can be repeated without end, and each round advances the guest by 4.37 Å along [0 0 1] on average.", "forms": {"A": {"energy, eV": 0.0, "form": "The guest is on a site of Ta, 0.12 Å from its centre. Empty site: Ta (3.1 Å from the guest)."}, "B": {"energy, eV": 0.22, "form": "The guest is on a site of Ta, 0.09 Å from its centre. Empty site: Ta (4.9 Å from the guest)."}, "C": {"energy, eV": 0.29, "form": "The guest is on a site of Ta, 0.15 Å from its centre. Empty site: Ta (4.8 Å from the guest)."}, "D": {"energy, eV": 3.13, "form": "The guest is on a site of Si, 0.4 Å from its centre. Empty or shared sites: Ta (2.3 Å from the guest), Ta (2.8 Å from the guest). An atom of Si lies off the sites, 2.3 Å from the guest."}, "E": {"energy, eV": 3.54, "form": "The guest is on a site of Si, 0.52 Å from its centre. Empty or shared sites: Ta (2.1 Å from the guest), Ta (2.9 Å from the guest). An atom of Si (2.5 Å from the guest) lies off the sites, 2.32 Å from an atom of Si."}}, "hops": [{"from": "A", "to": "B", "in which": "an atom of Ta moves 3.26 Å", "top, eV": 5.63}, {"from": "B", "to": "C", "in which": "an atom of Ta moves 3.29 Å", "top, eV": 5.59}, {"from": "C", "to": "D", "in which": "the guest moves 2.95 Å and an atom of Si moves 2.38 Å", "top, eV": 3.67}, {"from": "D", "to": "E", "in which": "an atom of Si moves 2.55 Å and an atom of Si moves 2.18 Å", "top, eV": 4.07}, {"from": "E", "to": "C", "in which": "the guest moves 2.24 Å and an atom of Si moves 2.2 Å", "top, eV": 3.73}, {"from": "C", "to": "B", "in which": "an atom of Ta moves 3.29 Å", "top, eV": 5.59}, {"from": "B", "to": "A", "in which": "an atom of Ta moves 3.26 Å", "top, eV": 5.63}, {"from": "A", "to": "A", "in which": "the guest moves 3.06 Å", "top, eV": 2.98}]}, "notes_on_the_results": {"doubts": ["A host atom's hop limits the path, and atoms can take wrong sites well under its top. Cycles with two host atoms on wrong sites weren't tried, so the barrier is an upper bound.", "The search stopped with hops still untried that might give a lower path."]}, "run_times": ["r²SCAN relaxation of the perfect supercell, in our DFT code (162 atoms): 145 s on 16 vCPUs (AMD EPYC).", "r²SCAN single points at the full cutoff, on the fine mesh with a search for lower electronic states, and on the coarse mesh, in our DFT code, 3 runs (161 to 162 atoms): 402 to 516 s each on 32 vCPUs (AMD EPYC).", "single points in PBEsol, RPBE, optB86b-vdW, in our DFT code, 3 runs (161 to 162 atoms): 154 to 327 s each on 8 vCPUs (AMD EPYC, Intel Xeon).", "relaxations of a reference crystal or molecule in each functional, in our DFT code, 8 runs (1 to 9 atoms): 5 to 46 s each on 8 vCPUs (AMD EPYC).", "a search for forms and paths with the learned potential PET-OMat-S 1.0, which only proposes structures (161 atoms): 1,508 s on 8 vCPUs (Intel Xeon).", "a stretch of the search for the lowest path, which is many r²SCAN relaxations and elastic bands, in our DFT code, 6 runs (161 atoms): 2,898 to 6,213 s each on 16 vCPUs (AMD EPYC, Intel Xeon).", "a stretch of the search for the lowest path, which is many r²SCAN relaxations and elastic bands, in our DFT code (161 atoms): 939 s on one H100.", "r²SCAN single points at the full cutoff, on the fine mesh with a search for lower electronic states, and on the coarse mesh, in our DFT code, 4 runs (161 atoms): 29 to 41 s each on one H100.", "single points in PBEsol, RPBE, optB86b-vdW, in our DFT code (161 atoms): 46 s on one H100.", "a search for single sites' forms with the learned potential PET-OMat-S 1.0, which only proposes structures, 2 runs (161 to 162 atoms): 91 to 294 s each on 4 vCPUs (AMD EPYC, Intel Xeon).", "r²SCAN relaxations of one site, in our DFT code, 2 runs (161 to 162 atoms): 210 to 478 s each on 8 vCPUs (AMD EPYC)."]}